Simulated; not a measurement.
{"formula": "Mg30CrTiO32", "space_group": "P4/mmm", "property": "refractive index and optical absorption", "method": {"name": "r²SCAN+U by independent particles, moved to HSE06's gap, without excitons, local fields, phonons or spin–orbit coupling", "program": "dft", "known_error": "We have no test on magnets, and in our tests on 54 other crystals with direct gaps over 1.2 eV, it missed the refractive index measured below the gap by 3% on average."}, "notes": ["In a magnet one shift for all transitions is crude, and those within an ion's own shell, which colour many such crystals, are missing. Its magnetic order, with its orbitals, has less symmetry than the given structure, and so adds to any difference between polarisations. Domains, or warmth, would average that part out.", "HSE06 can hold up moments and open a false gap in a compound that is really a metal, as many with one d electron or a mixed valence are.", "The onsets share the error of HSE06's gap. In our tests on 44 magnetic insulators of 3d metals, HSE06 missed the measured gap, mostly an edge of absorption, by 0.7 eV on average, and was usually too wide.", "The remaining notes are on the crystal's structure and ground state.", "In our tests on oxides, the gap in r²SCAN with a U missed measured ones by 0.5 eV on average, and was about as often too wide as too narrow.", "r²SCAN+U can choose the wrong magnetic order, or give one to a crystal that really has none."], "caution": "Some of these results are doubtful; see the notes after them.", "structure": {"cell": {"a": 8.418, "c": 8.496}, "sites": [["Mg", "1a", 0, 0, 0], ["Mg", "1c", 0.5, 0.5, 0], ["Mg", "2e", 0, 0.5, 0.5], ["Mg", "2f", 0, 0.5, 0], ["Mg", "4j", 0.25, 0.25, 0], ["Mg", "4k", 0.2493, 0.2493, 0.5], ["Mg", "8s", 0.249, 0, 0.2477], ["Mg", "8t", 0.2486, 0.5, 0.2486], ["Cr", "1b", 0, 0, 0.5], ["Ti", "1d", 0.5, 0.5, 0.5], ["O", "2g", 0, 0, 0.2343], ["O", "2h", 0.5, 0.5, 0.2434], ["O", "4i", 0, 0.5, 0.2499], ["O", "4l", 0.2527, 0, 0], ["O", "4m", 0.2491, 0, 0.5], ["O", "4n", 0.2496, 0.5, 0], ["O", "4o", 0.2427, 0.5, 0.5], ["O", "8r", 0.25, 0.25, 0.2506]], "relaxed_in": "r²SCAN+U (U = 1 eV on Cr and 1.4 eV on Ti)", "starting_structure": "a calculated one from the Materials Project"}, "values": {"refractive_index_at_long_wavelengths": 1.74, "electronic_permittivity": 3.03, "refractive_index_at_589_nm": 1.76, "birefringence_at_long_wavelengths": 0.003, "birefringence_at_589_nm": 0.004, "abbe_number": null, "onset_of_direct_absorption_at_1_per_μm_eV": 3.49, "onset_above_band_gap_eV": 1.47, "onset_of_direct_absorption_at_10_per_μm_eV": 6.41, "direct_absorption_at_589_nm_per_μm": 0.018, "efficiency_of_an_ideal_solar_cell_0.5_μm_thick_by_direct_absorption_percent": 0.9}, "ground_state": {"method": "r²SCAN+U", "program": "dft", "energy_above_hull_meV_per_atom": 44, "magnetic_order": "ferrimagnetic", "kind_of_order_is_decided_in_this_method": false}, "notes_on_the_results": {"notes": ["Every transition is moved up by 0.44 eV, which makes the least direct gap 2.04 eV, as in HSE06. The band gap in HSE06 is 2.01 eV, and without phonons nothing is absorbed between the two. The calculated cell is nearly 32 copies of a smaller one, whose bands it folds together, so the least direct gap here may be an indirect gap of that smaller cell.", "The transition across r²SCAN+U's least direct gap, at Z in this cell's folded zone, is forbidden or nearly so: its Kane energy 2|p|²/m is under 0.01 eV. No transition at that point up to 3.0 eV higher has a mean Kane energy of 1 eV.", "Direct absorption that is under 1 per μm, but can still matter in a thick piece, begins at the least direct gap of 2.04 eV.", "Some polarisation reaches 1 per μm at 3.47 eV, and each has done so by 4.47 eV. But they don't all reach it at once until 5.52 eV. By axis, it is first reached at 3.48 eV across c and 4.47 eV along c.", "Light of 589 nm lies above the direct gap, so the index there is the real part of a complex one, which we haven't tested and which can change fast with the wavelength. The mean index rises by 0.0159 from 656 to 486 nm, for an Abbe number of 47.8, which doesn't count, since the crystal absorbs at or near those wavelengths.", "Sunlight (AM1.5G) offers 14.3 mA/cm² above the band gap of 2.01 eV, of which a film 500 nm thick on a mirror, with no reflection at its front, absorbs 0.6. With only the radiative loss of a perfect absorber with that gap, a film's efficiency would be 0.9%.", "The remaining notes are on the crystal's structure and ground state.", "The lowest calculated mixture of competing phases rests on the fitted energy of Cr, with which that metal's compounds are usually off by 0.1 eV for each of its atoms, and seldom by over 0.3. Alloys and other metal-rich compounds of Cr are left out in r²SCAN+U, and one of them might lower the mixture.", "The magnetic order is undecided, since the lowest states are too close to rank with confidence."]}, "run_times": {"this_property": ["HSE06 single point with band energies, 2 runs (64 atoms, 12 k-points, bands at 4 k-points, spin-polarised): 2.6 to 2.7 min each on 32 vCPUs (Intel Xeon).", "PBEsol+U single point, 2 runs (64 atoms, 4 k-points, spin-polarised): 37 to 49 s each on 4 vCPUs (Intel Xeon).", "PBEsol+U search for the lowest filling of the orbitals (64 atoms, 4 k-points, spin-polarised, light settings): 2.9 min on 16 vCPUs (Intel Xeon).", "r²SCAN+U single point with independent-particle optics (64 atoms, 96 k-points, 48-point k-mesh for the optics, 420 bands, k·p interpolation between the k-points, spin-polarised): 5.0 min on 16 vCPUs (Intel Xeon).", "r²SCAN+U single point with independent-particle optics (64 atoms, 96 k-points, 1 k-point for the optics, 92 empty bands, spin-polarised): 7.0 min on 16 vCPUs (Intel Xeon).", "Together these used 6.8 vCPU-hours."]}}